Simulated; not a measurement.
{"formula": "KCuZrS3", "space_group": "Cmcm", "property": "lattice thermal conductivity", "of": {"temperature_K": 600}, "method": {"name": "the phonons' Boltzmann equation with three-phonon, four-phonon and isotope scattering, and wave-like tunnelling between branches, on forces from r²SCAN", "program": "The DFT code, phono3py 4.13 and FourPhonon 1.3, with our own scripts for the force constants", "known_error": "In our tests near 300 K, some in PBEsol, crystals that were too anharmonic for this method or had imaginary modes came out at 0.3 to 4 times the measured value."}, "notes": ["The crystal is taken as perfectly ordered, and any mixing of its elements on one kind of site, as in a solid solution, would usually lower the conductivity, and greatly if their masses differ widely.", "An element's sites are numbered in the order in which the structure lists them.", "Wavevectors q are in the reciprocal axes of the conventional cell. After ≡ comes the shortest equivalent one.", "The remaining notes are on the crystal's structure and ground state.", "r²SCAN puts Cu's and Ag's filled d levels too high, so such a compound's gap is typically 0.6 to 1.1 eV too narrow, and can close."], "caution": "Some of these results are doubtful; see the notes after them.", "structure": {"cell": {"a": 3.753, "b": 14.108, "c": 9.807}, "sites": [["K", "4c", 0, 0.2557, 0.25], ["Cu", "4c", 0, 0.5342, 0.25], ["Zr", "4a", 0, 0, 0], ["S", "4c", 0, 0.9368, 0.25], ["S", "8f", 0, 0.379, 0.5544]], "relaxed_in": "r²SCAN", "starting_structure": "a calculated one from the Materials Project"}, "values": {"conductivity_W_per_m_K": null}, "ground_state": {"method": "r²SCAN", "program": "dft", "energy_above_hull_meV_per_atom": 0, "magnetic_order": "none"}, "notes_on_the_results": {"notes": ["The conductivity isn't settled, since in displacements as large as thermal motion's at 600 K the cubic forces are 31.3% of the harmonic ones, and we trust force constants of the lattice at rest only up to 30%. Its phonons' widths are on average 8.0% of their frequencies. The fitted force constants give no imaginary phonon.", "The solution itself came to 1.27 W/(m K), as a mean over directions. That and the figures below may be far off, and count as no values. In our tests, crystals that were too anharmonic mostly came out at 0.4 to 0.9 times their measured conductivities, but CuI at 4 times. The force constants were fitted to the forces in 118 randomly displaced supercells, with Born charges found by perturbation theory with r²SCAN.", "By direction, the solution came to 1.90 W/(m K) along a, 0.47 along b and 1.44 along c.", "The heat capacity is 1.88 MJ/(m³ K). In displacements as large as classical thermal motion's, the cubic forces are 31% of the harmonic ones. The strongest bonds set that figure, which says little of a loosely held atom. Over all the modes, most of which carry little heat, the phonons' widths are on average 8.0% of their frequencies. Four-phonon collisions make 25% of the scattering of those that carry the heat.", "Half of the heat is carried by phonons below 57 cm⁻¹, and nine tenths below 166, in a spectrum that reaches 340. Half is carried by free paths of over 5.7 nm, in modes that hold 1.9% of the heat capacity. Half is carried by phonons that are faster than 2.6 km/s, and half by those that live longer than 2.3 ps. These medians follow whichever modes still carry the heat, so more scattering can raise them. Those figures are of the mean over directions. In the worst one, half of the heat is carried by modes that hold 0.17% of the heat capacity, and the carriers' velocities have a median component that way of 1.8 km/s, and their lifetimes a median of 5.5 ps. In the best, those are 1.5%, 2.5 km/s and 2.2 ps.", "By frequency, in steps of 25 cm⁻¹ from zero, the shares of the heat are 11, 30, 20, 12, 9, 4, 4, 2 and 2%, with 5% above 225. By branch, counted from the lowest at each wavevector, the first 6 carry 15, 20, 23, 6, 3 and 1%, and the other 30 together 33%.", "These are the 8 modes with the largest shares of the heat on this mesh of 750 wavevectors, each with its number of equivalent wavevectors, its frequency, speed and lifetime, and their joint share: branch 3 at q = (1/15, 0, 0), ×2, 34 cm⁻¹, 5.4 km/s, 16 ps, 3.7%; branch 3 at q = (1/15, 1/5, 0), ×4, 37 cm⁻¹, 5.0 km/s, 7.0 ps, 2.3%; branch 3 at q = (0, 1/5, 0), ×2, 17 cm⁻¹, 3.6 km/s, 23 ps, 1.7%; branch 2 at q = (1/15, 1/5, 1/5), ×8, 36 cm⁻¹, 3.4 km/s, 5.5 ps, 1.6%; branch 2 at q = (1/15, 0, 0), ×2, 18 cm⁻¹, 3.0 km/s, 22 ps, 1.6%; branch 2 at q = (0, 0, 1/5), ×2, 21 cm⁻¹, 3.0 km/s, 18 ps, 1.6%; branch 3 at q = (0, 1/5, 1/5), ×4, 43 cm⁻¹, 5.3 km/s, 3.7 ps, 1.5%; branch 3 at q = (0, 0, 1/5), ×2, 41 cm⁻¹, 5.4 km/s, 4.8 ps, 1.4%. The modes nearest Γ also stand for the longer waves that the mesh misses, so their shares, and those of the lowest frequencies, depend on the mesh. The four-phonon rates are sampled at random, so the lifetime and share of a mode that is scattered mostly that way can be far off.", "It would be 35% higher without four-phonon scattering, the same with one isotope of each element, and 1% lower by relaxation times, which treat every collision as resisting the flow. Tunnelling between modes gives 21% of it, or 0.26 W/(m K), which is left out of the shares of the heat above. Our own correction for the longest sound waves, which phono3py's mesh samples poorly, gives 8% of the conductivity. In grains of 100 nm, whose walls scatter every phonon, it is 1.16 W/(m K), or 91% as much. That includes 0.26 W/(m K) of tunnelling, which was calculated again with the walls' scattering added to the modes' widths. Of the heat in those grains, tunnelling aside, half is carried below 64 cm⁻¹ and nine tenths below 171, and the lowest three branches carry 53%. With tunnelling, the conductivity within such a grain is 1.71 W/(m K) along a, 0.42 along b and 1.34 along c. Tunnelling isn't calculated again for the mean values without four-phonon scattering and with one isotope of each element, but is held at 0.26 W/(m K).", "By the fitted force constants, the lowest optical mode at Γ is 64 cm⁻¹, with 48% of its kinetic energy on Zr, 39% on K and 12% on S (10% on S2); and the lowest mode of the waves that double the cell, at the zone-boundary point q = (1, 0, 0) ≡ (0, 1, 0), is 23 cm⁻¹, moving the atoms mostly along c, with 46% of its kinetic energy on Zr, 31% on S (19% on S2 and 12% on S1) and 20% on Cu. Under 40 cm⁻¹ the fit can be off by tens of cm⁻¹, and can hide a weak instability. A mode can be low because its atoms are heavy, so these shares needn't show which atom is held most loosely.", "At 600 K its phonons are strongly damped. Heat then also shifts their frequencies, which is left out, and can change the value by a third or more.", "A separate calculation of its harmonic spectrum, by frozen waves, found no imaginary mode at its own wavevectors."]}, "run_times": {"this_property": ["Drawing of randomly displaced supercells: 2 s on 4 vCPUs (AMD EPYC).", "r²SCAN single point, 104 runs: from 6 s (36 atoms, 12 k-points) to 39 s (60 atoms, 24 k-points) on 16 vCPUs (AMD EPYC), summing to 23 min.", "r²SCAN single point, 18 runs: from 16 s to 21 s (both of those: 36 atoms, 2×2×2 k-mesh) on 4 vCPUs (AMD EPYC), summing to 5.7 min.", "r²SCAN DFPT permittivity and Born charges with their ground state (12 atoms, 120 k-points, 675-point k-mesh for the density and further k-points of its own for the field's response): 1.8 min on 16 vCPUs (AMD EPYC).", "phono3py and FourPhonon, phonon Boltzmann transport with three-phonon scattering and randomly sampled four-phonon processes, after a fit of force constants to given forces (12 atoms, 750 three-phonon q-points): 4.5 min on 16 vCPUs (AMD EPYC).", "Together these used 8.3 vCPU-hours."]}}